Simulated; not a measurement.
{"formula": "C14H18BrNO3S", "space_group": "P-1", "property": "relaxed structure and formation energy", "method": {"name": "r²SCAN+rVV10", "program": "dft", "known_error": "On molecular and organic crystals with hydrogen in our tests, none with a Hubbard U, it put 14 formation energies 0.1 eV per atom below their measured enthalpies, and made volumes 5% too small, on average. Its competing phases and elements may have used any of our builds. Put on one zero, their energies agreed within 0.13 meV per atom in nine of ten, but about one magnetic run in fifty ended in another state."}, "notes": ["The hull is built from a list of measured and predicted phases of these elements, in the same method. Most of those were relaxed by a learned potential and then loosely by DFT, which in a few left the potential's cell as it was.", "The formation energy leaves out zero-point energy, which matters with so much hydrogen.", "The cohesive energy is relative to free atoms, and not to free molecules.", "An organic compound can lie far above the hull and still keep, since its bonds change only over high barriers.", "The groups are judged by their atoms' distances, and leave out bonds to metals.", "A label such as C1 counts that element's sites, in the structure's order.", "The formation energy is relative to graphite, H₂ molecules, O₂ molecules, N₂ molecules, orthorhombic S₈ and solid Br₂.", "Our list of phases has no other structure of this formula, so none was compared.", "In a crystal of molecules, the gap in r²SCAN+rVV10 was typically 35 to 45% narrower than by G₀W₀ in our tests."], "values": {"formation_energy_eV_per_atom": -0.165, "energy_above_hull_meV_per_atom": 250, "cohesive_energy_eV_per_atom": 4.58, "band_gap_eV": 3.98, "gap_is_direct": false, "least_direct_gap_eV": 3.99, "density_g_per_cm3": 1.7, "volume_Å3_per_atom": 9.25, "magnetic_order": "none", "covalent_groups_of_non_metals_per_formula_unit": {"C14H18BrNO3S": 1}, "dimensions_of_bonding": 0, "is_polar": false, "nearest_neighbours_Å": {"C–H": 1.08, "C–C": 1.39, "C–O": 1.43, "O–S": 1.43, "O–N": 1.46, "C–Br": 1.97}, "neighbours": {"C1, C2, C4 and C7": "1 H at 1.08 Å and 2 C at 1.39 to 1.40 Å (C–C–C 119 to 121°)", "C3": "3 C (2 at 1.40 and 1 at 1.50 Å)", "C5": "3 C (2 at 1.52 and 1 at 1.54 Å) and 1 Br at 1.97 Å", "C6": "2 H at 1.09 and 1.10 Å (111° apart), 1 O at 1.43 Å and 1 C at 1.52 Å (O–C–C 102°)", "C8, C12, C13 and C14": "2 H at 1.09 to 1.10 Å (106 to 107° apart) and 2 C at 1.52 Å (C–C–C 110 to 113°)", "C9": "1 H at 1.10 Å, 1 N at 1.49 Å and 2 C at 1.52 and 1.54 Å", "C10": "2 C at 1.39 and 1.40 Å (121° apart) and 1 S at 1.75 Å", "C11": "3 H (2 at 1.09 and 1 at 1.10 Å) and 1 C at 1.50 Å", "H1, H2, H3, H4, H5, H6, H7, H8, H9, H10, H11, H12, H13, H14, H15, H16, H17 and H18": "1 C at 1.08 to 1.10 Å", "O1": "1 C at 1.43 Å and 1 N at 1.46 Å (C–O–N 107°)", "O2 and O3": "1 S at 1.43 to 1.44 Å", "N": "1 O at 1.46 Å, 1 C at 1.49 Å (O–N–C 108°) and 1 S at 1.70 Å", "S": "2 O at 1.43 and 1.44 Å (121° apart), 1 N at 1.70 Å and 1 C at 1.75 Å", "Br": "1 C at 1.97 Å"}, "lowest_mixture_of_other_formulas": [{"formula": "C", "share_of_atoms": 0.316}, {"formula": "CH4", "space_group": "I-43m", "share_of_atoms": 0.263, "formation_energy_eV_per_atom": -0.258, "structure_is_from": "the Materials Project"}, {"formula": "H2O", "space_group": "R-3", "share_of_atoms": 0.237, "formation_energy_eV_per_atom": -1.067, "structure_is_from": "the Materials Project"}, {"formula": "NH4Br", "space_group": "P-43m", "share_of_atoms": 0.158, "formation_energy_eV_per_atom": -0.6, "structure_is_from": "the Materials Project"}, {"formula": "S", "share_of_atoms": 0.026}], "energy_above_that_mixture_meV_per_atom": 250}, "structure": {"cell": {"a": 7.384, "b": 9.741, "c": 10.391, "alpha": 78.21, "beta": 88.72, "gamma": 74.12}, "sites": [["C", "2i", 0.0727, 0.1022, 0.0914], ["C", "2i", 0.0626, 0.6508, 0.0233], ["C", "2i", 0.0903, 0.2243, 0.9999], ["C", "2i", 0.0919, 0.8962, 0.8412], ["C", "2i", 0.1412, 0.6818, 0.513], ["C", "2i", 0.1564, 0.5805, 0.6466], ["C", "2i", 0.2277, 0.6462, 0.9561], ["C", "2i", 0.235, 0.6039, 0.4061], ["C", "2i", 0.238, 0.7928, 0.5449], ["C", "2i", 0.2414, 0.7693, 0.8651], ["C", "2i", 0.2657, 0.2185, 0.924], ["C", "2i", 0.2829, 0.7058, 0.287], ["C", "2i", 0.3101, 0.8808, 0.4273], ["C", "2i", 0.4082, 0.7901, 0.33], ["H", "2i", 0.0539, 0.5554, 0.0956], ["H", "2i", 0.058, 0.6304, 0.7155], ["H", "2i", 0.106, 0.9919, 0.7718], ["H", "2i", 0.1425, 0.4728, 0.6424], ["H", "2i", 0.139, 0.8662, 0.5976], ["H", "2i", 0.1484, 0.5389, 0.3791], ["H", "2i", 0.1895, 0.0039, 0.1091], ["H", "2i", 0.1531, 0.7812, 0.2376], ["H", "2i", 0.1884, 0.9665, 0.3782], ["H", "2i", 0.2534, 0.1805, 0.8332], ["H", "2i", 0.2917, 0.3256, 0.8965], ["H", "2i", 0.3444, 0.5485, 0.9751], ["H", "2i", 0.3661, 0.5256, 0.4499], ["H", "2i", 0.3532, 0.6413, 0.2167], ["H", "2i", 0.3887, 0.1429, 0.9805], ["H", "2i", 0.4015, 0.9373, 0.4625], ["H", "2i", 0.4476, 0.8627, 0.2464], ["H", "2i", 0.4608, 0.2875, 0.625], ["O", "2i", 0.3484, 0.5583, 0.6863], ["O", "2i", 0.4021, 0.3513, 0.1618], ["O", "2i", 0.4561, 0.9036, 0.7149], ["N", "2i", 0.3949, 0.6953, 0.6363], ["S", "2i", 0.4409, 0.7592, 0.769], ["Br", "2i", 0.1255, 0.2173, 0.5379]], "relaxed_in": "r²SCAN+rVV10", "before_relaxation": {"source": "a measured one from the Crystallography Open Database", "space_group": "P-1", "cell": {"a": 7.523, "b": 9.938, "c": 10.546, "alpha": 78.09, "beta": 88.58, "gamma": 74.23}, "sites": [["C", "2i", 0.0643, 0.1072, 0.0904], ["C", "2i", 0.0673, 0.6503, 0.0217], ["C", "2i", 0.081, 0.2265, 0.9992], ["C", "2i", 0.0954, 0.8901, 0.8397], ["C", "2i", 0.1431, 0.6855, 0.508], ["C", "2i", 0.1545, 0.5846, 0.6386], ["C", "2i", 0.2274, 0.6441, 0.9518], ["C", "2i", 0.2385, 0.6099, 0.4026], ["C", "2i", 0.2383, 0.7933, 0.5427], ["C", "2i", 0.2404, 0.7643, 0.8612], ["C", "2i", 0.2544, 0.2202, 0.9232], ["C", "2i", 0.2899, 0.7113, 0.2865], ["C", "2i", 0.3121, 0.8814, 0.4286], ["C", "2i", 0.4118, 0.7932, 0.3325], ["H", "2i", 0.0586, 0.5692, 0.0849], ["H", "2i", 0.0667, 0.6291, 0.6994], ["H", "2i", 0.1058, 0.9721, 0.7784], ["H", "2i", 0.1291, 0.4942, 0.6298], ["H", "2i", 0.1514, 0.8587, 0.5911], ["H", "2i", 0.1556, 0.5603, 0.3719], ["H", "2i", 0.1639, 0.0226, 0.105], ["H", "2i", 0.1763, 0.7794, 0.2424], ["H", "2i", 0.2079, 0.9589, 0.3827], ["H", "2i", 0.2374, 0.1951, 0.8401], ["H", "2i", 0.2801, 0.3137, 0.9076], ["H", "2i", 0.3264, 0.5591, 0.9656], ["H", "2i", 0.3521, 0.5366, 0.4405], ["H", "2i", 0.3568, 0.6559, 0.2236], ["H", "2i", 0.3583, 0.1477, 0.9726], ["H", "2i", 0.3986, 0.9263, 0.462], ["H", "2i", 0.4463, 0.8574, 0.2568], ["H", "2i", 0.4732, 0.2752, 0.6258], ["O", "2i", 0.3435, 0.5607, 0.6812], ["O", "2i", 0.411, 0.3544, 0.167], ["O", "2i", 0.4527, 0.8961, 0.7142], ["N", "2i", 0.3919, 0.6951, 0.6332], ["S", "2i", 0.4364, 0.7545, 0.7653], ["Br", "2i", 0.116, 0.2154, 0.5436]]}}, "measured": ["Measured at 133 K: a = 7.523 Å, b = 9.938 Å, c = 10.546 Å, α = 78.09°, β = 88.58° and γ = 74.23° (Journal of Organic Chemistry, 2013; COD 4028040). The relaxed volume is 5.2% smaller. In the measured cell, the relaxed fractional coordinates put every atom but H within 0.11 Å of its measured place, and every H within 0.24 Å. A measured place of H is often rough, above all where it was found with X-rays, which hardly see H and put it too near the atom that it is bonded to."], "notes_on_the_results": {"notes": ["DFT reaches this structure both by itself and after a learned potential has taken the relaxation's first steps. No distortion of lower symmetry was looked for, except any that an order of spins or orbitals brings, so the crystal may be unstable against one.", "Its volume ends 5% smaller than in the measured structure from which it began. The calculation leaves out thermal and zero-point expansion.", "The strongest bonds, judged by their lengths, form separate C₁₄H₁₈O₃NSBr groups, and the shortest contact between those is H–H at 2.14 Å. Between atoms other than H it is C–O at 3.16 Å.", "No moments survive from a start with parallel spins.", "The band gap is indirect, from the zone-boundary point k = (0.5, 0, 0) to a point near k = (0.07, 0.44, −0.34). The least direct gap lies at a point near k = (0.11, 0.47, −0.29). Here k is in the reciprocal axes of the conventional cell."]}, "run_times": {"relaxation_and_ground_state": ["The learned potential PET-MAD, first guess at the structure, which DFT may not use (76 atoms): 89 s on 4 vCPUs (AMD EPYC).", "r²SCAN+rVV10 single point, 2 runs (76 atoms, 12 k-points, spin-polarised): 14 s each on 16 vCPUs (AMD EPYC).", "r²SCAN+rVV10 relaxation, 3 runs (76 atoms): from 22 s (60 k-points, 2 steps) to 32 s (12 k-points, 14 steps) on 16 vCPUs (AMD EPYC), summing to 78 s.", "r²SCAN+rVV10 single point with band energies, 3 runs (76 atoms, 18 k-points): from 16 s (bands at 38 k-points) to 90 s (bands at 65 k-points) on 16 vCPUs, summing to 2.1 min.", "Together these used 67 vCPU-minutes."]}}